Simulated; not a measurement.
{"formula": "Ag2MoI4O14", "space_group": "C2/c", "property": "relaxed structure and ground state", "method": {"name": "AM05", "program": "VASP 6.6.1", "in_general": "The crystal is relaxed with density functional theory in VASP, a plane-wave PAW code, using AM05, a GGA functional, with spin. DFT starts from a learned potential's guess (PET-MAD or PET-OMat) where that lies near the starting structure, and from the starting structure too where the guess goes far. A few collinear magnetic orders are tried wherever a moment survives, and the relaxation keeps the starting symmetry unless such an order lowers it. All this is at 0 K, for perfectly ordered crystals, without zero-point energy, spin–orbit coupling, a Hubbard U or long-range dispersion forces. VASP gives the energies, forces and stresses, and our own optimiser moves the atoms and the cell, with the stress corrected for the finite cutoff."}, "structure": {"cell": {"a": 12.378, "b": 5.753, "c": 17.474, "beta": 98.43}, "sites": [["Ag", "8f", 0.1684, 0.0019, 0.4599], ["Mo", "4e", 0, 0.9196, 0.25], ["I", "8f", 0.0459, 0.4181, 0.5884], ["I", "8f", 0.2119, 0.5081, 0.827], ["O", "8f", 0.0132, 0.1571, 0.8587], ["O", "8f", 0.049, 0.3068, 0.9973], ["O", "8f", 0.1113, 0.1033, 0.2542], ["O", "8f", 0.1164, 0.3729, 0.7473], ["O", "8f", 0.1141, 0.3841, 0.3881], ["O", "8f", 0.166, 0.254, 0.5669], ["O", "8f", 0.2389, 0.248, 0.1185]], "relaxed_in": "AM05", "starting_structure": "a measured one from the Crystallography Open Database", "before_relaxation": {"space_group": "C2/c", "cell": {"a": 12.629, "b": 5.703, "c": 17.521, "beta": 99.78}, "sites": [["Ag", "8f", 0.1768, 0.0036, 0.461], ["Mo", "4e", 0, 0.9341, 0.25], ["I", "8f", 0.0413, 0.3962, 0.5886], ["I", "8f", 0.213, 0.4908, 0.8254], ["O", "8f", 0.0134, 0.1367, 0.8604], ["O", "8f", 0.0485, 0.3008, 0.9992], ["O", "8f", 0.1087, 0.1181, 0.2569], ["O", "8f", 0.1119, 0.3606, 0.7482], ["O", "8f", 0.127, 0.4086, 0.3911], ["O", "8f", 0.1612, 0.2468, 0.571], ["O", "8f", 0.2321, 0.2707, 0.1258]]}}, "values": {"volume_Å3_per_atom": 14.65, "density_g_per_cm3": 5.63, "band_gap_eV": 1.77, "least_direct_gap_eV": 1.88, "magnetic_order": "none"}, "measured": ["Measured at an unlisted temperature: a = 12.629 Å, b = 5.703 Å, c = 17.521 Å and β = 99.78° (Sun et al., Dalton Transactions, 2009; COD 7024506). The relaxed volume is 1.0% smaller. In the measured cell, the relaxed fractional coordinates put every atom within 0.22 Å of its measured place."], "notes_on_the_results": {"notes": ["Relaxed Ag₂MoI₄O₁₄: space group C2/c, 42 atoms in the primitive cell, 14.65 Å³ per atom, 5.63 g/cm³", "Neighbours: Ag has 6 O at 2.37 to 2.58 Å [distorted AgO₆ trigonal prism]. Mo has 6 O (2 at 1.73, 2 at 1.93 and 2 at 2.22 Å) [MoO₆ octahedron, uneven bonds, angles 77 to 105°]. I1 has 5 O (3 at 1.85 to 1.96 and 2 at 2.25 to 2.37 Å). I2 has 3 O (1 at 1.81, 1 at 1.84 and 1 at 1.86 Å) [IO₃ trigonal pyramid]. O1 has 1 Mo at 1.93 Å, 1 I at 1.96 Å (Mo–O–I 131°) and 1 Ag at 2.58 Å. O2 and O5 have 2 I (1 at 1.84 to 1.88 and 1 at 2.25 to 2.37 Å) and 1 Ag at 2.46 to 2.57 Å. O3 has 1 Mo at 1.73 Å. O4 has 1 I at 1.86 Å and 1 Mo at 2.22 Å (I–O–Mo 130°). O6 has 1 I at 1.85 Å and 2 Ag at 2.37 and 2.58 Å. O7 has 1 I at 1.81 Å and 1 Ag at 2.41 Å (I–O–Ag 130°). The shortest Ag–Ag distance is 3.66 Å and Ag–Mo 3.97 Å.", "Elemental O couldn't be calculated in AM05, so there is no formation energy.", "Magnetism: no moments survive from a start with parallel spins.", "Band gap (AM05): 1.77 eV, indirect, from the zone-boundary point k = (1, 0, 0) to Γ. The least direct gap is 1.88 eV, at a point near k = (0.73, 0, −0.02). Here k is in the reciprocal axes of the conventional cell."]}, "run_times": {"this_calculation": ["The learned potential PET-MAD, first guess at the structure, which DFT may not use (42 atoms): 20 s on 4 vCPUs (AMD EPYC).", "VASP, AM05 single point (42 atoms, 12 k-points, spin-polarised, light settings): 53 min on 32 vCPUs (AMD EPYC).", "The learned potential PET-OMat, finite-difference Hessian to precondition DFT's relaxation, 2 runs (42 atoms): 14 to 21 s each on 4 vCPUs.", "VASP, AM05 relaxation, 2 runs (42 atoms): 18 min (12 k-points, 5 steps) and 31 min (48 k-points, 3 steps) on 32 vCPUs (AMD EPYC).", "VASP, AM05 single point with band energies (42 atoms, 15 k-points, bands at 142 k-points): 38 min on 32 vCPUs (AMD EPYC).", "Together these used 75 vCPU-hours."]}}